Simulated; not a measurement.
{"formula": "Eu2BN2Cl", "space_group": "R-3m", "property": "band gap", "method": {"name": "HSE06, without phonons or spin–orbit coupling", "program": "our DFT code", "known_error": "In our tests on three rock-salt chalcogenides of divalent europium, HSE06's gap was 1 to 1.5 eV narrower than the measured one, and we have no test on its other compounds."}, "notes": ["The least direct gap is taken within one spin.", "With divalent europium this gap depends on the code: VASP's is usually about 0.3 eV narrower than our DFT code's.", "HSE06's band edges were sought on its k-mesh, at points where the ground state's bands lie at or near their edges, and where its own levels pointed to a narrower gap. So a place that symmetry doesn't fix is usually taken from those bands, and is only rough.", "HSE06 with spin–orbit coupling isn't set up here for magnets.", "Coordinates of k are in the reciprocal axes of the conventional cell.", "The remaining notes are on the crystal's structure and ground state.", "r²SCAN can make the volume of a compound of divalent Eu 5% too small.", "r²SCAN can choose the wrong magnetic order in a metal."], "caution": "The crystal's structure or ground state is in some doubt; see the notes after the results.", "values": {"band_gap_eV": 1.68, "gap_type": "indirect", "valence_top_at": "near k = (0.21, 0.21, 0)", "conduction_bottom_at": "Γ", "least_direct_gap_eV": 1.78, "least_direct_gap_at": "Γ", "band_gap_with_spin_orbit_eV": null}, "structure": {"cell": {"a": 3.988, "c": 25.759}, "sites": [["Eu", "6c", 0, 0, 0.2475], ["B", "3a", 0, 0, 0], ["N", "6c", 0, 0, 0.0521], ["Cl", "3b", 0, 0, 0.5]], "relaxed_in": "r²SCAN", "starting_structure": "a calculated one, made by putting other elements into a structure from the Materials Project or the Crystallography Open Database and relaxing it with the learned potential PET-OMat"}, "ground_state": {"method": "r²SCAN", "program": "our DFT code", "energy_above_hull_meV_per_atom": 0, "band_gap_eV": 0.0, "magnetic_order": "ferromagnetic", "kind_of_order_is_decided_in_this_method": false}, "notes_on_the_results": {"notes": ["Both edges belong to the majority spin.", "The structure was relaxed as a metal's, since r²SCAN leaves it no gap.", "The remaining notes are on the crystal's structure and ground state.", "The magnetic order is undecided, since the lowest states are too close to rank with confidence.", "r²SCAN puts europium's filled 4f states too high, which often closes a gap, and then makes its magnetic order unreliable. In that functional the crystal's electrons nearly fill whole bands, so the real one may well be a semiconductor."]}, "run_times": {"this_property": ["Our DFT code, HSE06 single point with band energies (6 atoms, 196 k-points, bands at 4 k-points, spin-polarised): 55 s on 16 vCPUs (Intel Xeon)."]}}